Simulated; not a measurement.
{"formula": "Au2GeSb", "space_group": "Pmmn", "property": "orbital make-up of the electronic states", "method": {"name": "r²SCAN, with Löwdin's projections of the states", "program": "our DFT code", "known_error": "In our tests on 61 crystals, our DFT code and VASP agreed within 0.05 eV on a centre and 1 point on a share nine times in ten, but another choice of orbitals often changes a share by 10 to 60% of itself, and typically moves a centre by 0.1 eV, or by 0.3 for an early metal's d and 0.7 for a metal's p."}, "notes": ["Our DFT code projects the states on free atoms' orbitals, made orthogonal by Löwdin's method, and our own script averages over energy, so counts and shares are approximate.", "A shell's centre is the mean energy of the middle 80% of its filled states, over all its element's atoms, and its marks are the means around their 10% and 90% points. Its count includes its share of the bonds, so a formally empty shell has one too.", "Energies are from the Fermi level, and states are counted down to −12 eV, or −17 for Ge 4s, Ge 4p, Sb 5s and Sb 5p. A shell may have gaps between its marks, so its centre is a mean and needn't be a level. Weight in a distant band can pull a mark far out, and the centre too.", "Densities of states are of both spins, and are converged to about 5%, except beside narrow peaks and in dips. Those at the Fermi level are averaged over about 0.1 eV, so beside a steep edge they take in its tail.", "The rest of the states lies in shells that aren't named, such as most elements' outer s, or in no orbital, as between the atoms. Most metals' empty p shells aren't projected on, so their neighbours' counts and shares take in part of that weight.", "These states are calculated without spin–orbit coupling, which would split Au 5d and Sb 5p."], "values": {"filled_shells": {"Au 5d": {"electrons_per_atom": 9.6, "centre_eV": -5.15, "lower_mark_eV": -6.7, "upper_mark_eV": -3.4}, "Ge 4s": {"electrons_per_atom": 1.8, "centre_eV": -8.25, "lower_mark_eV": -10.5, "upper_mark_eV": -1.9}, "Ge 4p": {"electrons_per_atom": 2.7, "centre_eV": -3.62, "lower_mark_eV": -7.0, "upper_mark_eV": -0.5}, "Sb 5s": {"electrons_per_atom": 1.9, "centre_eV": -9.3, "lower_mark_eV": -11.4, "upper_mark_eV": -2.8}, "Sb 5p": {"electrons_per_atom": 3.3, "centre_eV": -3.54, "lower_mark_eV": -6.8, "upper_mark_eV": -0.6}}, "states_at_the_fermi_level_per_eV_per_atom": 0.4, "mean_states_per_eV_per_atom_in_ranges_from_the_fermi_level": {"−1.5 to 0 eV": 0.41, "−0.3 to 0 eV": 0.45, "0 to 0.3 eV": 0.38, "0 to 1.5 eV": 0.41}, "shares_at_the_fermi_level_percent": {"Sb 5p": 37, "Ge 4p": 31, "Au 5d": 14, "Ge 4s": 5, "Sb 5s": 3, "the rest": 10}, "states_at_the_fermi_level_per_eV_per_atom_of_its_element": {"Au 5d": 0.12, "Ge 4s": 0.076, "Ge 4p": 0.5, "Sb 5s": 0.042, "Sb 5p": 0.59}}, "structure": {"origin_choice": 2, "cell": {"a": 4.202, "b": 5.577, "c": 7.409}, "sites": [["Au", "4e", 0.25, 0.5027, 0.2282], ["Ge", "2a", 0.25, 0.25, 0.9183], ["Sb", "2b", 0.25, 0.75, 0.5863]], "relaxed_in": "r²SCAN", "starting_structure": "a calculated one from the Alexandria database"}, "ground_state": {"method": "r²SCAN", "program": "our DFT code", "energy_above_hull_meV_per_atom": 112, "magnetic_order": "none"}, "notes_on_the_results": {"notes": ["Within 1.5 eV of the Fermi level the density of states, per eV and atom and averaged over about 0.1 eV, is highest (0.49) at +0.95 eV. Within 1.5 eV of the Fermi level it is lowest (0.33) at −0.60 eV."]}, "run_times": {"this_property": ["Our DFT code, r²SCAN single point with density of states (8 atoms, 315 k-points, 1,728-point k-mesh for the density of states): 22 s on 16 vCPUs (AMD EPYC)."]}}